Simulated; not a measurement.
{"formula": "La2Zn2O5", "space_group": "Pnma", "property": "point defect", "of": {"defect": "Ho on La's site"}, "method": {"name": "r²SCAN supercell at one k-point, searched from several starting structures in PBEsol, corrected for its size, and set against HSE06's band edges, with the 4f electrons of Ho held in the core, as many as Ho³⁺ has", "program": "VASP 6.6.1, with our DFT code for the band edges and the permittivity, and pydefect 0.10.1 for the correction", "known_error": "This sort of defect wasn't checked systematically, but donors' levels deeper than 0.1 eV were 0.4 eV from measured ones on average, and anion vacancies' 0.6 eV; any level at which the 4f shell of Ho gains or loses an electron is missing, and so is any charge that needs one; formation energies were 0.5 eV off for Schottky and Frenkel pairs, nearly all in halides, and a like calculation of neutral oxygen vacancies was 0.8 eV off."}, "notes": ["Charges from +2 to −2 were calculated, in a supercell of 144 atoms whose images lie 11.4 Å apart. There, at one mean-value k-point, away from Γ, VASP relaxed 17 defect structures with PBEsol, and then, with r²SCAN, the best at each charge that the defect held. A relaxation stops, often at its first step in the second functional, once it is predicted to gain under 4 meV more in the first or 8 meV in the second, and that gain is counted. One that runs out of steps may have up to 50 meV left. The size correction (after Kumagai and Oba) uses a static permittivity of 23 to 27 by axis.", "The 4f electrons of Ho are held in the core, so any band edge, level or trapping that they would bring is left out.", "An electron that might trap itself beside it wasn't sought. Only the nearest neighbours are listed, so longer bonds may be left out. HSE06 often makes so wide a gap too narrow, by a few tenths of an eV or, in the widest, by over 2 eV, so levels may lie further from one edge or both than is given, and one just inside the true gap may be missed. The edges' error also passes into the formation energies of charged states, and of those with a shallow or localised carrier.", "The remaining notes are on the crystal's structure and ground state.", "The gap of an oxide of Zn, Cd, In or tetravalent Sn in r²SCAN is often half the real one."], "caution": "Some of these results are doubtful; see the notes after them.", "values": {"host_band_gap_eV": 3.4, "stable_charges": [0], "transition_levels": [], "formation_energy_with_fermi_level_at_valence_band_top_eV": {"0": 0.49}, "formation_energy_with_fermi_level_in_mid_gap_eV": 0.49, "growth_for_these_energies": {"favours_the_defect": "most", "chemical_potentials_from_elements_at_0_K_eV": {"Ho": -4.96, "La": -4.3}, "in_equilibrium_with": ["the phases into which the crystal would decompose, in its place", "solid La₂O₃ from the Materials Project", "solid Ho₂O₃ from the Materials Project"]}}, "structure": {"cell": {"a": 5.545, "b": 15.868, "c": 5.682}, "sites": [["La", "8d", 0.0288, 0.1133, 0.4882], ["Zn", "4a", 0, 0, 0], ["Zn", "4c", 0.0439, 0.25, 0.9487], ["O", "4c", 0.399, 0.25, 0.8775], ["O", "8d", 0.0353, 0.6415, 0.9189], ["O", "8d", 0.2143, 0.5174, 0.2878]], "relaxed_in": "r²SCAN", "starting_structure": "a calculated one from the Alexandria database"}, "ground_state": {"method": "r²SCAN", "program": "our DFT code", "energy_above_hull_meV_per_atom": 52, "magnetic_order": "none"}, "notes_on_the_results": {"notes": ["Aligned by the mean electrostatic potential, HSE06's valence-band top lies 0.85 eV below r²SCAN's, and its conduction-band bottom 0.28 eV above r²SCAN's, whose gap is 2.26 eV with the supercell's settings. Unless it is said below, a deep level stays put while those edges move, so its depth changes by that edge's shift.", "The defect is neutral at every Fermi level, with no level in the gap.", "At a charge of 0, it has 6 O at 2.20 to 2.67 Å, where La had 6 O at 2.38 to 2.69 Å.", "These energies put the crystal 52 meV per atom above its competing phases of other formulas, so it is taken as level with them, which narrows the chemical potentials' range or fixes them.", "With the Fermi level at the valence-band top, the formation energy is 2.24 eV at a charge of +2. By these runs that charge is never stable, and in a larger cell the defect may not keep it.", "O₂ is taken as no richer than at 1000 K and 1 bar, and all else is at 0 K. No growth is in equilibrium with so unstable a crystal. Its own atoms' chemical potentials are on average 0.05 eV higher than those that are used, and one element's may be many times that, which would shift the formation energies, but not the levels."]}, "run_times": {"this_property": ["Our DFT code, r²SCAN single point (36 atoms, 18 k-points): 64 s on 4 vCPUs (AMD EPYC 7R43).", "Our DFT code, HSE06 single point (36 atoms, 18 k-points): 6.5 min on 16 vCPUs (AMD EPYC).", "Our DFT code, r²SCAN single point with band energies (36 atoms, 36 k-points, bands at 4 k-points): 33 s on 4 vCPUs (Intel Xeon 6975P-C).", "Our DFT code, r²SCAN DFPT Γ-point phonons, permittivity and Born charges with their ground state (36 atoms, 32 k-points, further k-points of its own for the field's response): 10 s on one H100 GPU.", "pydefect, finite-size charge corrections, 18 runs: 2 to 5 s each on 4 vCPUs, summing to 60 s.", "Its runs, timed or not, include those on the perfect crystal, and any on an element, but not those behind its hull of competing phases."]}}